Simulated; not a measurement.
{"formula": "MgCdO2", "space_group": "R-3m", "property": "point defect", "of": {"defect": "Mn on Mg's site"}, "method": {"name": "r²SCAN supercell at one k-point, searched from several starting structures in PBEsol, corrected for its size, and set against HSE06's band edges", "program": "VASP 6.6.1, with our DFT code for the band edges and the permittivity, and pydefect 0.10.1 for the correction", "known_error": "Twenty-nine levels of Ti to Cu, nearly all in tetrahedral semiconductors, were 0.2 eV from measured ones on average, but both in gaps of over 3.5 eV were 0.8 too high; formation energies were 0.5 eV off for Schottky and Frenkel pairs, nearly all in halides, and a like calculation of neutral oxygen vacancies was 0.8 eV off."}, "notes": ["Charges from +3 to −1 were calculated, in a supercell of 72 atoms whose images lie 9.5 Å apart. There, at one mean-value k-point, away from Γ, VASP relaxed 26 defect structures with PBEsol, and then, with r²SCAN, the best at each charge that the defect held. A relaxation stops, often at its first step in the second functional, once it is predicted to gain under 4 meV more in the first or 8 meV in the second, and that gain is counted. One that runs out of steps may have up to 50 meV left. The size correction (after Kumagai and Oba) uses a static permittivity of 13.5 to 14.9 by axis.", "Where Mn has a partly filled d or f shell, its levels are less sure, since r²SCAN misplaces such a shell.", "The remaining notes are on the crystal's structure and ground state.", "The gap of an oxide of Zn, Cd, In or tetravalent Sn in r²SCAN is often half the real one."], "caution": "Some of these results are doubtful; see the notes after them.", "structure": {"cell": {"a": 3.139, "c": 15.717}, "sites": [["Mg", "3a", 0, 0, 0], ["Cd", "3b", 0, 0, 0.5], ["O", "6c", 0, 0, 0.2604]], "relaxed_in": "r²SCAN", "starting_structure": "a calculated one from the Open Quantum Materials Database"}, "values": {"host_band_gap_eV": 2.93, "stable_charges": [2, 1, 0], "transition_levels": [{"charges": "+2/+1", "above_valence_band_eV": 2.1, "below_conduction_band_eV": 0.84}, {"charges": "+1/0", "above_valence_band_eV": 2.53, "below_conduction_band_eV": 0.4}], "formation_energy_with_fermi_level_at_valence_band_top_eV": {"+2": -4.4, "+1": -2.3, "0": 0.23}, "formation_energy_with_fermi_level_in_mid_gap_eV": -1.47, "growth_for_these_energies": {"favours_the_defect": "most", "chemical_potentials_from_elements_at_0_K_eV": {"Mn": -1.63, "Mg": -3.43}, "in_equilibrium_with": ["the phases into which the crystal would decompose, in its place", "elemental Cd", "solid CdO from the Materials Project", "solid MgO from the Materials Project", "solid Mg₆MnO₈ from the Materials Project"]}, "unpaired_electrons": {"+2": 3, "+1": 4, "0": 5}, "capture_of_a_carrier": {"charge_before": 1, "captures": "hole", "zero_phonon_line_eV": 2.1, "relaxation_energy_eV": 1.07, "mean_phonon_energy_meV": 48, "huang_rhys_factor": 22.4, "classical_barrier_to_nonradiative_capture_eV": 0.24, "emission_peak_if_radiative_eV": 1.02, "emission_width_at_300_K_eV": 0.63}}, "ground_state": {"method": "r²SCAN", "program": "our DFT code", "energy_above_hull_meV_per_atom": 59, "magnetic_order": "none"}, "notes_on_the_results": {"notes": ["Aligned by the mean electrostatic potential, HSE06's valence-band top lies 0.76 eV below r²SCAN's, and its conduction-band bottom 0.13 eV above r²SCAN's, whose gap is 2.04 eV with the supercell's settings. Unless it is said below, a deep level stays put while those edges move, so its depth changes by that edge's shift.", "At a charge of +2, with three unpaired electrons and 95% of the atoms' spin on one Mn, it has 6 O at 1.97 Å, where Mg had 6 O at 2.14 Å. At a charge of +1, with four unpaired electrons and 95% of the atoms' spin on one Mn, it has 6 O at 1.96 to 2.16 Å, where Mg had 6 O at 2.14 Å. At a charge of 0, with five unpaired electrons and 94% of the atoms' spin on one Mn, it has 6 O at 2.20 Å, where Mg had 6 O at 2.14 Å.", "These energies put the crystal 59 meV per atom above its competing phases of other formulas, so it is taken as level with them, which narrows the chemical potentials' range or fixes them.", "At a charge of +1 the defect can capture a hole from the valence-band top, which frees 2.10 eV. The atoms then move, by 1.6 amu^½ Å in mass-weighted distance, and give 1.07 eV to phonons, so the emission peaks at 1.02 eV. Of that relaxation, 0.36 eV is the correction for the cell's size, mostly for the ions' polarisation beyond it. The motion and its forces are only those within the cell. By the forces that set off that motion, the phonons' mean energy is 48 meV, and so the Huang–Rhys factor is 22. That makes the band 0.53 eV wide at half its height in the cold, and 0.63 eV at 300 K. The two states' parabolas cross 0.24 eV up, which is the classical barrier to capture without light. Any error in HSE06's gap passes into these energies. Stiff modes rule the phonons' mean energy, so the Huang–Rhys factor is a lower bound. This isn't the light of a transition within Mn's own d or f shells, which wasn't calculated. In our tests in GaN, this method's emission peaks were 0.15 to 0.9 eV too low.", "With the Fermi level at the valence-band top, the formation energy is 7.05 eV at a charge of −1. By these runs that charge is never stable, and in a larger cell the defect may not keep it.", "O₂ is taken as no richer than at 1000 K and 1 bar, and all else is at 0 K. With the Fermi level less than 2.30 eV above the valence-band top its energy is below zero, so it would form until it had pushed the Fermi level back. No growth is in equilibrium with so unstable a crystal. Its own atoms' chemical potentials are on average 0.06 eV higher than those that are used, and one element's may be many times that, which would shift the formation energies, but not the levels.", "Only the nearest neighbours are listed, so longer bonds may be left out. HSE06 often makes so wide a gap too narrow, by a few tenths of an eV or, in the widest, by over 2 eV, so levels may lie further from one edge or both than is given, and one just inside the true gap may be missed. The edges' error also passes into the formation energies of charged states, and of those with a shallow or localised carrier."]}, "run_times": {"this_property": ["Our DFT code, r²SCAN single point (4 atoms, 256 k-points): 2 s on 4 vCPUs (Intel Xeon 6975P-C).", "Our DFT code, HSE06 single point with band energies (4 atoms, 256 k-points, bands at 2 k-points): 16 s on 16 vCPUs (AMD EPYC).", "Our DFT code, r²SCAN single point with band energies (4 atoms, 500 k-points, bands at 4 k-points): 9 s on 4 vCPUs (Intel Xeon Platinum 8124M).", "Our DFT code, r²SCAN DFPT Γ-point phonons, permittivity and Born charges with their ground state (4 atoms, 432 k-points, further k-points of its own for the field's response): 20 s on 4 vCPUs (Intel Xeon 6975P-C).", "pydefect, finite-size charge corrections, 29 runs: 2 to 3 s each on 4 vCPUs, summing to 65 s.", "Its runs, timed or not, include those on the perfect crystal, and any on an element, but not those behind its hull of competing phases."]}}